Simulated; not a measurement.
{"formula": "Al4SiO8", "space_group": "C2/m", "property": "surface energy and band edges", "of": {"face": "(2 0 -1)", "termination": "O, with Al at 0.98 Å beneath it as cut"}, "method": {"name": "r²SCAN on a slab, with HSE06 for the band edges that are marked so", "program": "dft", "known_error": "In our tests on ten faces, ionisation energies were on average 0.4 eV off in HSE06 and 0.8 in r²SCAN, and up to 1.1 and 1.7 too low (MgO), and seven faces' affinities 0.3 and 0.4 eV off on average, and up to 0.9 and 1.2; the surface energy is untested."}, "notes": ["The band edges are the crystal's own, and leave out the face's states in the gap.", "The cut isn't flat, but goes round some atoms.", "The cut breaks 9.5 Al–O (1.88 Å) bonds per nm², for the two new faces together.", "The slab is bare and stoichiometric. A learned potential (PET-OMat) chose its cut and starting positions, from which r²SCAN relaxed it, with its middle held. A reconstruction may have been missed.", "The remaining notes are on the crystal's structure and ground state.", "The gap in r²SCAN is typically 20 to 30% too narrow, by our tests."], "values": {"surface_energy_J_per_m2": 1.2, "ionisation_energy_eV": 9.48, "electron_affinity_eV": 3.94, "ionisation_energy_hse06_eV": 10.36, "electron_affinity_hse06_eV": 3.73, "gap_at_face_eV": 4.55, "filled_surface_states_above_valence_top_eV": 0.99, "tensile_surface_stress_averaged_over_directions_N_per_m": 1.3, "outer_atoms_move_out_from_slab_middle_A": {"O": 0.02}}, "structure": {"cell": {"a": 11.779, "b": 2.854, "c": 9.036, "beta": 125.56}, "sites": [["Al", "4i", 0.2415, 0, 0.6399], ["Al", "4i", 0.4611, 0, 0.2804], ["Si", "2a", 0, 0, 0], ["O", "4i", 0.1116, 0, 0.6974], ["O", "4i", 0.1577, 0, 0.2116], ["O", "4i", 0.3558, 0, 0.5391], ["O", "4i", 0.4427, 0, 0.0728]], "relaxed_in": "r²SCAN", "starting_structure": "a calculated one from the Open Quantum Materials Database", "slab": {"atoms": 39, "thickness_A": 17.6, "surface_cell": {"a": 2.85, "b": 7.51, "gamma": 79.1}}}, "ground_state": {"method": "r²SCAN", "program": "dft", "energy_above_hull_meV_per_atom": 61, "magnetic_order": "none"}, "run_times": {"this_property": ["The learned potential PET-OMat, first guess at the structure, which DFT may not use (13 atoms): 10 s on 4 vCPUs (Intel Xeon).", "The learned potential PET-OMat, screening and relaxations of candidate slabs, 3 runs (at most 128 atoms): from 63 s (1 face) to 15 min (15 faces) on 16 vCPUs, summing to 18 min.", "r²SCAN relaxation in a fixed cell (26 atoms, 18 k-points, cell with vacuum, 5 steps): 14 s on 4 vCPUs (AMD EPYC 9R45).", "r²SCAN relaxation in a fixed cell, 5 runs (cell with vacuum): from 13 s (39 atoms, 18 k-points, 5 steps) to 50 s (156 atoms, 4 k-points, 6 steps) on 16 vCPUs (AMD EPYC), summing to 2.7 min.", "r²SCAN single point, 5 runs: from 5 s (13 atoms, 120 k-points) to 36 s (26 atoms, 24 k-points, cell with vacuum) on 4 vCPUs, summing to 82 s.", "r²SCAN single point, 8 runs (cell with vacuum): from 12 s (39 atoms, 24 k-points) to 48 s (156 atoms, 9 k-points) on 16 vCPUs (AMD EPYC), summing to 3.3 min.", "r²SCAN single point with band energies, 3 runs (cell with vacuum): from 24 s (39 atoms, 24 k-points, bands at 44 k-points) to 82 s (156 atoms, 9 k-points, bands at 14 k-points) on 16 vCPUs (AMD EPYC), summing to 2.8 min.", "r²SCAN single point with band energies, 2 runs (13 atoms, bands at 1 k-point): 7 s (48 k-points) and 8 s (81 k-points) on 4 vCPUs (AMD EPYC).", "HSE06 single point with band energies (13 atoms, 48 k-points, bands at 1 k-point): 7 s on 16 vCPUs (AMD EPYC).", "HSE06 single point, 3 runs (cell with vacuum): from 17 s (26 atoms, 10 k-points) to 1.7 min (104 atoms, 4 k-points) on 16 vCPUs (AMD EPYC), summing to 3.0 min.", "Together these used 8.0 vCPU-hours.", "These runs were for 3 cuts of its faces together."]}}